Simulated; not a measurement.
{"series": "Loss of L from GaMe3L as a neutral molecule, in the gas", "what_changes": "the ligand L", "about": "These values are gathered from the members' own records, and the series may have further members that aren't given here. A pair of members is compared in the methods that have both. The methods disagree on it if two put it in opposite orders, each by more than any stated margin, and it's otherwise too close to tell if one is within that margin. Signs are counted likewise. A percentage is null where the mean size is within the margin. Agreement between methods doesn't show that they're right.", "quantities": [{"quantity": "the reaction's enthalpy at 298 K, in kJ/mol", "methods_and_checks": ["Single points, in Gaussian bases, on PBE0-D3(BJ) structures, with shared vibrational and spin–orbit terms. CCSD(T) is in a triple-zeta basis, with MP2's correction to quadruple zeta. A member may never have been made. The check that follows covers only the members that are marked as within it. On 25 measured binding enthalpies of neutral ligands (mostly CO on transition metals, and amines and ethers on group 13), ωB97M-V is off by a mean of 13 kJ/mol (12%), and misses the marks that were set beforehand."], "members": [{"member": "GaMe3(C2H4) (L = C2H4, ethylene)", "note": "It's within the check. In the lowest form found, C2H4 is only loosely held, over 1.3 times the sum of the covalent radii from the centre.", "ωB97M-V": 23.2, "PBE0-D3(BJ)": 23.5, "r²SCAN-D4": 25.2, "ωB97M(2)": 22.5, "CCSD(T)": 22.5}, {"member": "GaMe3(CO) (L = CO, carbonyl)", "note": "It's within the check.", "ωB97M-V": 14.3, "PBE0-D3(BJ)": 18.6, "r²SCAN-D4": 21.2, "ωB97M(2)": 16.5, "CCSD(T)": 15.7}, {"member": "GaMe3(PH3) (L = PH3, phosphine)", "note": "It's within the check.", "ωB97M-V": 26.3, "PBE0-D3(BJ)": 33.2, "r²SCAN-D4": 32.6, "ωB97M(2)": 29.2, "CCSD(T)": 29.0}, {"member": "GaMe3(PMe3) (L = PMe3, trimethylphosphine)", "note": "It's within the check.", "ωB97M-V": 68.3, "PBE0-D3(BJ)": 78.9, "r²SCAN-D4": 77.7, "ωB97M(2)": 72.1, "CCSD(T)": 72.6}, {"member": "GaMe3(AsH3) (L = AsH3, arsine)", "note": "It's within the check.", "ωB97M-V": 20.2, "PBE0-D3(BJ)": 25.0, "r²SCAN-D4": 22.9, "ωB97M(2)": 22.7, "CCSD(T)": 22.9}, {"member": "GaMe3(NH3) (L = NH3, ammine)", "note": "It's within the check.", "ωB97M-V": 64.6, "PBE0-D3(BJ)": 65.4, "r²SCAN-D4": 68.5, "ωB97M(2)": 67.0, "CCSD(T)": 67.6}, {"member": "GaMe3(NH2Me) (L = NH2Me, methylamine)", "note": "It's within the check.", "ωB97M-V": 77.5, "PBE0-D3(BJ)": 77.1, "r²SCAN-D4": 80.8, "ωB97M(2)": 80.5, "CCSD(T)": 82.3}, {"member": "GaMe3(NHMe2) (L = NHMe2, dimethylamine)", "note": "It's within the check.", "ωB97M-V": 84.5, "PBE0-D3(BJ)": 81.9, "r²SCAN-D4": 86.0, "ωB97M(2)": 87.9, "CCSD(T)": 90.8}, {"member": "GaMe3(NMe3) (L = NMe3, trimethylamine)", "note": "It's within the check.", "ωB97M-V": 86.7, "PBE0-D3(BJ)": 81.0, "r²SCAN-D4": 85.5, "ωB97M(2)": 89.9, "CCSD(T)": 93.6}, {"member": "GaMe3(py) (L = py, pyridine)", "note": "It's within the check.", "ωB97M-V": 76.1, "PBE0-D3(BJ)": 75.5, "r²SCAN-D4": 79.7, "ωB97M(2)": 80.4, "CCSD(T)": 81.7}, {"member": "GaMe3(NCMe) (L = NCMe, acetonitrile)", "note": "It's within the check. ", "ωB97M-V": 40.2, "PBE0-D3(BJ)": 40.3, "r²SCAN-D4": 44.0, "ωB97M(2)": 43.0, "CCSD(T)": 43.0}, {"member": "GaMe3(OH2) (L = OH2, aqua)", "note": "It's within the check.", "ωB97M-V": 38.1, "PBE0-D3(BJ)": 35.5, "r²SCAN-D4": 41.2, "ωB97M(2)": 38.2, "CCSD(T)": 37.8}, {"member": "GaMe3(OMe2) (L = OMe2, dimethyl ether)", "note": "It's within the check.", "ωB97M-V": 52.8, "PBE0-D3(BJ)": 46.5, "r²SCAN-D4": 52.3, "ωB97M(2)": 54.1, "CCSD(T)": 56.2}, {"member": "GaMe3(thf) (L = thf, tetrahydrofuran)", "note": "It's within the check.", "ωB97M-V": 61.2, "PBE0-D3(BJ)": 54.8, "r²SCAN-D4": 60.8, "ωB97M(2)": 62.5, "CCSD(T)": 64.5}, {"member": "GaMe3(SMe2) (L = SMe2, dimethyl sulfide)", "note": "It's within the check.", "ωB97M-V": 53.6, "PBE0-D3(BJ)": 57.3, "r²SCAN-D4": 58.7, "ωB97M(2)": 55.8, "CCSD(T)": 56.6}], "agreement": {"margin": 4.0, "all methods": {"on_each_member's_sign": {"agree": 15, "disagree": 0}, "on_each_pair's_order": {"agree": 88, "disagree": 0, "too_close_to_tell": 17}}, "PBE0-D3(BJ) against ωB97M-V": {"on_each_member's_sign": {"agree": 15, "disagree": 0}, "on_each_pair's_order": {"agree": 90, "disagree": 0, "too_close_to_tell": 15}, "mean_difference": 0.46, "mean_absolute_difference_as_percent_of_the_mean_size": 7.1, "mean_absolute_difference_in_changes_between_members_as_percent_of_their_mean_size": 19.9}, "r²SCAN-D4 against ωB97M-V": {"on_each_member's_sign": {"agree": 15, "disagree": 0}, "on_each_pair's_order": {"agree": 92, "disagree": 0, "too_close_to_tell": 13}, "mean_difference": 3.3, "mean_absolute_difference_as_percent_of_the_mean_size": 6.8, "mean_absolute_difference_in_changes_between_members_as_percent_of_their_mean_size": 11.6}, "ωB97M(2) against ωB97M-V": {"on_each_member's_sign": {"agree": 15, "disagree": 0}, "on_each_pair's_order": {"agree": 97, "disagree": 0, "too_close_to_tell": 8}, "mean_difference": 2.31, "mean_absolute_difference_as_percent_of_the_mean_size": 4.6, "mean_absolute_difference_in_changes_between_members_as_percent_of_their_mean_size": 5.3}, "CCSD(T) against ωB97M-V": {"on_each_member's_sign": {"agree": 15, "disagree": 0}, "on_each_pair's_order": {"agree": 97, "disagree": 0, "too_close_to_tell": 8}, "mean_difference": 3.28, "mean_absolute_difference_as_percent_of_the_mean_size": 6.5, "mean_absolute_difference_in_changes_between_members_as_percent_of_their_mean_size": 8.5}}}, {"quantity": "the length of the bond that breaks, in Å", "methods_and_checks": ["Relaxed in PBE0-D3(BJ), in the DFT code. On 33 measured gas-phase bond lengths, PBE0-D3(BJ) is off by a mean of 0.009 Å (0.5%), and passes the marks that were set beforehand."], "members": [{"member": "GaMe3(CO) (L = CO, carbonyl)", "PBE0-D3(BJ)": 2.413}, {"member": "GaMe3(PH3) (L = PH3, phosphine)", "PBE0-D3(BJ)": 2.641}, {"member": "GaMe3(PMe3) (L = PMe3, trimethylphosphine)", "PBE0-D3(BJ)": 2.486}, {"member": "GaMe3(AsH3) (L = AsH3, arsine)", "PBE0-D3(BJ)": 2.795}, {"member": "GaMe3(NH3) (L = NH3, ammine)", "PBE0-D3(BJ)": 2.189}, {"member": "GaMe3(NH2Me) (L = NH2Me, methylamine)", "PBE0-D3(BJ)": 2.171}, {"member": "GaMe3(NHMe2) (L = NHMe2, dimethylamine)", "PBE0-D3(BJ)": 2.177}, {"member": "GaMe3(NMe3) (L = NMe3, trimethylamine)", "PBE0-D3(BJ)": 2.201}, {"member": "GaMe3(py) (L = py, pyridine)", "PBE0-D3(BJ)": 2.16}, {"member": "GaMe3(NCMe) (L = NCMe, acetonitrile)", "PBE0-D3(BJ)": 2.228}, {"member": "GaMe3(OH2) (L = OH2, aqua)", "PBE0-D3(BJ)": 2.276}, {"member": "GaMe3(OMe2) (L = OMe2, dimethyl ether)", "PBE0-D3(BJ)": 2.229}, {"member": "GaMe3(thf) (L = thf, tetrahydrofuran)", "PBE0-D3(BJ)": 2.189}, {"member": "GaMe3(SMe2) (L = SMe2, dimethyl sulfide)", "PBE0-D3(BJ)": 2.568}]}]}